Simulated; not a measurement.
{"formula": "TlV2S4", "space_group": "Imm2", "property": "magnetic ground state among collinear orders", "method": {"name": "r²SCAN", "program": "dft", "known_error": "On insulators without a U in our tests, it told rightly whether a magnet has a net moment or is an antiferromagnet in 124 of 135, missed measured ordered moments by 0.4 μB on average, and gave an order to 9 of 22 that really have none. Its competing phases and elements may have used any of our builds. Put on one zero, their energies agreed within 0.13 meV per atom in nine of ten, but about one magnetic run in fifty ended in another state."}, "notes": ["The moments are spins alone, and a site's is that within a sphere whose radius is about 0.4 of its atom's shortest bond.", "A label such as S1 counts that element's sites, in the structure's order.", "The values with spin–orbit coupling rest on a further run, with no atom moved and the spins started along c. All the others leave it out.", "The ground state's two gaps alone don't show whether spin–orbit coupling has inverted the bands."], "caution": "Some of these results are doubtful; see the notes after them.", "values": {"magnetic_order": "antiferromagnetic", "kind_of_order_is_decided_in_this_method": true, "net_moment_μB_per_formula_unit": 0.0, "site_moments_μB": {"V": [1.01, -1.01, 0.7, -0.7], "S1": [0.05, -0.05], "S2": [0.05, -0.05]}, "with_spin_orbit": {"sizes_of_spin_moments_μB": {"V": {"from": 0.7, "to": 1.0}}}, "without_it_on_the_same_k_points": {"sizes_of_spin_moments_μB": {"V": {"from": 0.7, "to": 1.01}}}, "list_of_orders": [{"order": "spins opposed in half of the V–V pairs at 3.21 Å, none at 3.25 Å and all at 8.04 Å", "energy_meV_per_magnetic_atom": -31}, {"order": "the ground state's order (spins opposed in half of the V–V pairs at 3.21 Å, none at 3.25 Å and none at 8.04 Å)", "energy_meV_per_magnetic_atom": -31}, {"order": "spins opposed in half of the V–V pairs at 3.21 Å, half at 3.25 Å and none at 8.04 Å", "energy_meV_per_magnetic_atom": -30}, {"order": "spins opposed in half of the V–V pairs at 3.21 Å, half at 3.25 Å and all at 8.04 Å", "energy_meV_per_magnetic_atom": -30}, {"order": "spins opposed in all of the V–V pairs at 3.21 Å, none at 3.25 Å and none at 8.04 Å", "energy_meV_per_magnetic_atom": -21}, {"order": "parallel spins (0.4 μB on V)", "energy_meV_per_magnetic_atom": 0}]}, "structure": {"cell": {"a": 3.266, "b": 16.091, "c": 5.594}, "sites": [["Tl", "2a", 0, 0, 0], ["V", "4d", 0, 0.25, 0.0113], ["S", "4d", 0, 0.1595, 0.677], ["S", "4d", 0, 0.3401, 0.679]], "relaxed_in": "r²SCAN", "starting_structure": "a calculated one, made by putting other elements into a structure from the Materials Project or the Crystallography Open Database and relaxing it with the learned potential PET-OMat"}, "ground_state": {"method": "r²SCAN", "program": "dft", "energy_above_hull_meV_per_atom": 31}, "notes_on_the_results": {"notes": ["By their coarse meshes of k-points, the list's energies can be several meV off.", "Spins are opposed in half of the V–V pairs at 3.24 Å and in none at 3.27 Å. The spins form (011) layers 2.6 Å apart, two up and two down.", "This is the lowest state found from 15 collinear starts. The list's distances and energies, per V, are from rougher runs with fewer k-points, on the structure relaxed from parallel spins. With the two compared states relaxed and with the full k-points, this state lies 41 meV per V below parallel spins. The order that is lowest in the list has no final run to set against this one, so the pattern of the opposed spins is in doubt. The list leaves out further states, from −25 up.", "In its magnetic order, a distortion strains the crystal by up to 0.2% and shifts atoms by up to 0.02 Å, which is averaged out in the structure that is given. Before that averaging, half of V has 6 S (1 at 2.37 and 5 at 2.38 Å) and half has 6 S (1 at 2.34, 1 at 2.36 and 4 at 2.38 Å).", "Calculated moments can open a gap as narrow as this crystal's in one that is really a metal, as r²SCAN's do in TaSe₂, though a real gap may also be wider."]}}